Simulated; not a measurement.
{"formula": "K2TiGeS5", "space_group": "Cmc2_1", "property": "refractive index and optical absorption", "method": {"name": "r²SCAN+rVV10 by independent particles, moved to HSE06's gap, without excitons, local fields, phonons or spin–orbit coupling", "program": "dft", "known_error": "In our tests on 54 crystals with direct gaps over 1.2 eV, it missed the refractive index measured below the gap by 3% on average, while Abbe numbers were about a quarter too high, and absorption near the edge was often only half the measured."}, "notes": ["The onsets share the error of HSE06's gap. In our tests on 150 semiconductors to which it gave 1 to 4 eV, HSE06 missed the measured gap by 0.3 eV on average, and was up to about 1 eV too narrow in ionic ones.", "Coordinates of k are in the reciprocal axes of the conventional cell.", "The remaining notes are on the crystal's structure and ground state.", "The gap in r²SCAN+rVV10 is typically 20 to 30% too narrow, by our tests."], "caution": "Some of these results are doubtful; see the notes after them.", "values": {"refractive_index_at_long_wavelengths": 2.32, "electronic_permittivity": 5.36, "refractive_index_at_589_nm": 2.53, "refractive_index_at_589_nm_by_polarisation": {"along a": 2.67, "along b": 2.52, "along c": 2.37}, "birefringence_at_long_wavelengths": 0.154, "birefringence_at_589_nm": 0.299, "abbe_number": null, "onset_of_direct_absorption_at_1_per_μm_eV": 2.57, "onset_above_band_gap_eV": 0.58, "onset_of_direct_absorption_at_10_per_μm_eV": 3.11, "direct_absorption_at_589_nm_per_μm": 0.5, "efficiency_of_an_ideal_solar_cell_0.5_μm_thick_by_direct_absorption_percent": 13.7}, "structure": {"cell": {"a": 3.615, "b": 18.008, "c": 13.363}, "sites": [["K", "4a", 0, 0.123, 0], ["K", "4a", 0, 0.1366, 0.3681], ["Ti", "4a", 0, 0.2155, 0.6534], ["Ge", "4a", 0, 0.4391, 0.2595], ["S", "4a", 0, 0.0476, 0.6535], ["S", "4a", 0, 0.2982, 0.0388], ["S", "4a", 0, 0.3156, 0.2858], ["S", "4a", 0, 0.3336, 0.6823], ["S", "4a", 0, 0.4978, 0.3963]], "relaxed_in": "r²SCAN+rVV10", "starting_structure": "a calculated one from the Alexandria database"}, "ground_state": {"method": "r²SCAN+rVV10", "program": "dft", "energy_above_hull_meV_per_atom": 39, "magnetic_order": "none"}, "notes_on_the_results": {"notes": ["Every transition is moved up by 0.71 eV, which makes the least direct gap 2.00 eV, as in HSE06. That is also its band gap.", "The transition across r²SCAN+rVV10's least direct gap, at the zone-boundary point k = (0, 1, 0), is weak: its Kane energy 2|p|²/m is 0.03 eV, as a mean over polarisations (0.10 along a, 0.00 along b and 0.00 along c). The first transition at that point whose mean Kane energy is 1 eV or more lies 1.20 eV higher.", "Direct absorption that is under 1 per μm, but can still matter in a thick piece, begins at the least direct gap of 2.00 eV.", "Some polarisation reaches 1 per μm at 2.02 eV, and at 2.73 eV all of them do, a spread of 0.71 eV. By axis, it is first reached at 2.02 eV along a, 2.62 eV along b and 2.73 eV along c. In between, the strongest absorption falls back to 0.95 per μm, at 2.52 eV.", "Up to 9 eV, the mean ε₂, smoothed by 0.1 eV, has peaks of 6.0 at 3.7 eV, 5.7 at 5.5 eV and 6.0 at 6.8 eV.", "Light of 589 nm lies above the direct gap, so the index there is the real part of a complex one, which we haven't tested and which can change fast with the wavelength. The mean index rises by 0.2353 from 656 to 486 nm, for an Abbe number of 6.5, which doesn't count, since the crystal absorbs at or near those wavelengths.", "Sunlight (AM1.5G) offers 14.6 mA/cm² above the band gap of 2.00 eV, of which a film 500 nm thick on a mirror, with no reflection at its front, absorbs 8.9. With only the radiative loss of a perfect absorber with that gap, a film's efficiency would be 13.7%."]}, "run_times": {"this_property": ["HSE06 single point with band energies (18 atoms, 40 k-points, bands at 2 k-points): 37 s on 32 vCPUs (Intel Xeon).", "r²SCAN+rVV10 single point with independent-particle optics (18 atoms, 81 k-points, 164 bands, k·p interpolation between the k-points): 51 s on 16 vCPUs (Intel Xeon).", "r²SCAN+rVV10 single point with independent-particle optics (18 atoms, 81 k-points, 1 k-point for the optics, 37 empty bands): 46 s on 16 vCPUs (Intel Xeon).", "Together these used 46 vCPU-minutes."]}}